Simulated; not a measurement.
{"formula": "SrCu5As2", "space_group": "Immm", "property": "relaxed structure and formation energy", "method": {"name": "r²SCAN", "program": "dft", "known_error": "On compounds other than oxides and halides in our tests, it missed measured formation enthalpies by 0.06 eV per atom and volumes by 1.6% on average. Its competing phases and elements may have used any of our builds. Put on one zero, their energies agreed within 0.13 meV per atom in nine of ten, but about one magnetic run in fifty ended in another state."}, "notes": ["A learned potential took the relaxation's first steps, and DFT finished it. No distortion of lower symmetry was looked for, except any that an order of spins or orbitals brings, so the crystal may be unstable against one.", "The hull is built from a list of measured and predicted phases of these elements, in the same method. Most of those were relaxed by a learned potential and then loosely by DFT, which in a few left the potential's cell as it was.", "In our tests the cohesive energies of 22 transition metals missed by 0.4 eV per atom on average, and a compound carries its elements' errors in proportion.", "The states at the Fermi level are averaged over about 0.1 eV.", "A label such as Cu1 counts that element's sites, in the structure's order.", "The formation energy is relative to fcc Sr (ferromagnetic in r²SCAN, unlike the real metal; the moments lower that metal by about 8 meV per Sr atom), fcc Cu and black As (not its usual form).", "Our list of phases has no other structure of this formula, so none was compared."], "values": {"formation_energy_eV_per_atom": -0.28, "energy_above_hull_meV_per_atom": 101, "cohesive_energy_eV_per_atom": 3.66, "band_gap_eV": 0.0, "states_at_fermi_level_per_eV_per_atom": 0.3, "unenhanced_sommerfeld_coefficient_mJ_per_K2_per_mol_of_atoms": 0.71, "density_g_per_cm3": 7.13, "volume_Å3_per_atom": 16.17, "magnetic_order": "none", "dimensions_of_bonding": 3, "is_polar": false, "nearest_neighbours_Å": {"Cu–As": 2.35, "Cu–Cu": 2.39, "Sr–As": 3.09}, "neighbours": {"Sr": "4 As at 3.09 Å [SrAs₄ square, angles 82 to 98°]", "Cu1": "2 As at 2.35 Å (180° apart) and 8 Cu at 2.69 Å", "Cu2": "6 Cu (4 at 2.39 to 2.69 and 2 at 3.08 Å) and 3 As (1 at 2.43 and 2 at 2.59 Å)", "As": "7 Cu (1 at 2.35, 2 at 2.43 and 4 at 2.59 Å) and 2 Sr at 3.09 Å"}, "shortest_distances_of_other_pairs_Å": {"Sr–Cu": 3.27}, "lowest_mixture_of_other_formulas": [{"formula": "SrCu2As2", "space_group": "P4/nmm", "share_of_atoms": 0.625, "formation_energy_eV_per_atom": -0.609, "structure_is_by_analogy": true}, {"formula": "Cu", "share_of_atoms": 0.375}], "energy_above_that_mixture_meV_per_atom": 101}, "structure": {"cell": {"a": 4.069, "b": 6.794, "c": 9.359}, "sites": [["Sr", "2a", 0, 0, 0], ["Cu", "2d", 0.5, 0, 0.5], ["Cu", "8l", 0, 0.1761, 0.3613], ["As", "4j", 0.5, 0, 0.2485]], "relaxed_in": "r²SCAN", "before_relaxation": {"source": "a calculated one from the Alexandria database", "space_group": "Immm", "cell": {"a": 4.087, "b": 6.879, "c": 9.467}, "sites": [["Sr", "2a", 0, 0, 0], ["Cu", "2d", 0.5, 0, 0.5], ["Cu", "8l", 0, 0.1774, 0.3607], ["As", "4j", 0.5, 0, 0.2482]]}}, "notes_on_the_results": {"notes": ["Through its 4 As, Sr shares edges with 2 Sr and 4 Cu, and corners with 20 Cu. Through its 2 As, Cu1 shares corners with 4 Sr and 12 Cu (Cu–As–Cu 66 to 115°). Through its 3 As, Cu2 shares edges with 1 Sr and 3 Cu, and corners with 4 Sr and 12 Cu (Cu–As–Cu 66 to 132°).", "No lower state came from starting with parallel spins."]}, "run_times": {"relaxation_and_ground_state": ["The learned potential PET-MAD, first guess at the structure, which DFT may not use (8 atoms): 9 s on 4 vCPUs (Intel Xeon).", "r²SCAN single point, 5 runs (8 atoms): from 10 s (288 k-points, light settings) to 30 s (720 k-points) on 4 vCPUs (Intel Xeon), summing to 83 s.", "r²SCAN relaxation, 2 runs (8 atoms, 5 steps): 10 s (720 k-points) and 15 s (288 k-points) on 16 vCPUs.", "r²SCAN single point with band energies (8 atoms, 360 k-points, bands at 286 k-points): 10 s on 16 vCPUs (Intel Xeon).", "Together these used 15 vCPU-minutes."]}}